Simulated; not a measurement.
{"formula": "TaCoNiRu", "space_group": "Pmmm", "property": "magnetic ground state among collinear orders", "method": {"name": "r²SCAN", "program": "dft", "known_error": "On metals of V to Ni other than oxides and halides in our tests, it told rightly whether a magnet has a net moment or is an antiferromagnet in 82 of 96, made strong magnets' net moments 14% too large on average, and gave moments to 13 of 22 that have no magnetic order. Its competing phases and elements may have used any of our builds. Put on one zero, their energies agreed within 0.13 meV per atom in nine of ten, but about one magnetic run in fifty ended in another state."}, "notes": ["The moments are spins alone, and a site's is that within a sphere whose radius is about 0.4 of its atom's shortest bond.", "The values with spin–orbit coupling rest on a further run, with no atom moved and the spins started along c. All the others leave it out.", "Moments that are too large can reverse the polarisation's sign, as they do in iron.", "r²SCAN puts the magnetic metals Cr, Fe and Co too low in energy beside many of their compounds, so one that has been made can seem unstable, most of all where that element is among its competing phases.", "In our tests r²SCAN made most magnetic metals' net moments too large, a few by over half. A weak moment can be several times too large, and even a large one may not be real."], "caution": "Some of these results are doubtful; see the notes after them.", "structure": {"cell": {"a": 3.773, "b": 3.672, "c": 3.748}, "sites": [["Ta", "1a", 0, 0, 0], ["Co", "1d", 0.5, 0, 0.5], ["Ni", "1g", 0, 0.5, 0.5], ["Ru", "1f", 0.5, 0.5, 0]], "relaxed_in": "r²SCAN", "starting_structure": "a calculated one from the Alexandria database"}, "values": {"magnetic_order": "ferromagnetic", "kind_of_order_is_decided_in_this_method": true, "net_moment_μB_per_formula_unit": 1.51, "magnetisation_T": 0.34, "site_moments_μB": {"Ta": -0.19, "Co": 1.46, "Ni": 0.09, "Ru": 0.36}, "spin_polarisation_at_fermi_level_percent": -51, "with_spin_orbit": {"sizes_of_spin_moments_μB": {"Ta": 0.19, "Co": 1.46, "Ru": 0.36}, "net_spin_moment_μB_per_formula_unit": 1.52}, "without_it_on_the_same_k_points": {"sizes_of_spin_moments_μB": {"Ta": 0.19, "Co": 1.46, "Ru": 0.36}, "net_spin_moment_μB_per_formula_unit": 1.51}, "list_of_orders": [{"order": "parallel spins", "energy_meV_per_magnetic_atom": 0}, {"order": "spins opposed in none of the Co–Co pairs at 3.67 Å, half at 3.75 Å and none at 3.77 Å", "energy_meV_per_magnetic_atom": 12.3}, {"order": "spins opposed in none of the Co–Co pairs at 3.67 Å, all at 3.75 Å and none at 3.77 Å", "energy_meV_per_magnetic_atom": 42}, {"order": "spins opposed in all of the Co–Co pairs at 3.67 Å, all at 3.75 Å and none at 3.77 Å", "energy_meV_per_magnetic_atom": 50}]}, "ground_state": {"method": "r²SCAN", "program": "dft", "energy_above_hull_meV_per_atom": 31}, "notes_on_the_results": {"notes": ["By their coarse meshes of k-points, the list's energies can be several meV off.", "The polarisation is averaged over about 0.1 eV, and is negative since it favours the minority spin.", "This is the lowest state found from 11 collinear starts. The list's distances and energies, per Co, are from rougher runs with fewer k-points, on the structure relaxed from parallel spins. With the two compared states relaxed and with the full k-points, the best other state lies 11.2 meV per Co higher. The best other state turns over less often than the simplest orders do, as with two layers up and two down, or unevenly, as with one spin in four. Against parallel spins, the lowest of the simplest lies at +44 meV per Co with the full k-points. The list leaves out further states, from +55 up."]}}